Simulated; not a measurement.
{"formula": "TiMo2Si6", "space_group": "C222", "property": "Bader charges", "method": {"name": "r²SCAN, with Bader's analysis of the density", "program": "our DFT code", "known_error": "In our tests on over 100 crystals, our DFT code's and VASP's mean charges of an element differed by 0.01 e in the median, and by about 0.3 e at most, in perchlorates, where our DFT code's match a calculation with all the electrons."}, "notes": ["Sites are numbered by element in the order of the structure's list, and are given only where an element's atoms differ by 0.05 e or more.", "A Bader charge is not an oxidation state: in a salt it's usually smaller, and in an alloy it also counts how the atoms share the space.", "Our own script averages the atoms' charges, and gives any maximum of the density on a bond between two like atoms of a non-metal or metalloid to those atoms.", "Electrons between the atoms, as in an electride, count as an atom's unless the density has a maximum there."], "structure": {"cell": {"a": 4.678, "b": 8.051, "c": 6.455}, "sites": [["Ti", "2a", 0, 0, 0], ["Mo", "4k", 0.25, 0.25, 0.6683], ["Si", "4g", 0, 0.3433, 0], ["Si", "8l", 0.2427, 0.4174, 0.3315]], "relaxed_in": "r²SCAN", "starting_structure": "a calculated one from the Materials Project"}, "values": {"mean_charges_e": {"Ti": 1.25, "Mo": 0.22, "Si": -0.28}, "charges_of_unlike_sites_e": {"Si1": -0.33, "Si2": -0.26}, "mean_basin_volumes_Å3": {"Ti": 9.3, "Mo": 14.6, "Si": 13.8}}, "ground_state": {"method": "r²SCAN", "program": "our DFT code", "energy_above_hull_meV_per_atom": 26, "magnetic_order": "none"}, "run_times": {"this_property": ["Our DFT code, r²SCAN single point with Bader charges (9 atoms, 756 k-points): 44 s on 4 vCPUs (AMD EPYC)."]}}